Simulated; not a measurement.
{"formula": "Ba4OF6", "space_group": "P4_2/nmc", "property": "infrared spectrum", "method": {"name": "r²SCAN, from the harmonic vibrations at Γ and the Born charges", "program": "dft", "known_error": "In our tests of r²SCAN on 200 measured infrared and Raman lines of 41 crystals, half of the frequencies were within 1.6% and nine in ten within 7%, soft ones worst, but no intensity was compared with a measurement."}, "notes": ["By symmetry, the optical modes are 4A1g + 6B1g + 2B2g + 9Eg, seen in Raman spectra alone; 5A2u + 8Eu, seen in infrared spectra alone; and 2A1u + 3A2g + 3B1u + 4B2u, seen in neither.", "Only a few kinds of bond are examined in naming a mode's motion, so it may also stretch others.", "The lines are at their harmonic, transverse frequencies. Stability away from Γ wasn't calculated. Intensities are areas, averaged over directions and for a mole of the formula as it's written. A relative one has the largest as 100, and is null where symmetry forbids the line. Brackets give the direction of the field that is absorbed. Only the main shares of the kinetic energy are given.", "The remaining notes are on the crystal's structure and ground state.", "The gap of a halide in r²SCAN is typically 25 to 35% too narrow, by our tests."], "caution": "Some of these results are doubtful; see the notes after them.", "values": {"infrared_active_lines": 13, "strongest_line_cm-1": 176, "its_intensity_km_per_mol": 673, "total_intensity_km_per_mol": 3140, "highest_polar_longitudinal_frequency_cm-1": 401, "lines": [{"frequency_cm-1": 63, "symmetry": "B1u", "relative_intensity": null, "raman_active": false, "kinetic_energy": "Ba 93%"}, {"frequency_cm-1": 64, "symmetry": "Eg", "relative_intensity": null, "raman_active": true, "kinetic_energy": "Ba 91%"}, {"frequency_cm-1": 65, "symmetry": "A1u", "relative_intensity": null, "raman_active": false, "kinetic_energy": "Ba 87%"}, {"frequency_cm-1": 80, "symmetry": "Eu (⊥ c)", "relative_intensity": 0, "raman_active": false, "kinetic_energy": "Ba 89%"}, {"frequency_cm-1": 84, "symmetry": "A1g", "relative_intensity": null, "raman_active": true, "kinetic_energy": "Ba 87%"}, {"frequency_cm-1": 85, "symmetry": "A2g", "relative_intensity": null, "raman_active": false, "kinetic_energy": "Ba 97%"}, {"frequency_cm-1": 89, "symmetry": "B1g", "relative_intensity": null, "raman_active": true, "kinetic_energy": "Ba 92%"}, {"frequency_cm-1": 95, "symmetry": "Eg", "relative_intensity": null, "raman_active": true, "kinetic_energy": "Ba 96%"}, {"frequency_cm-1": 102, "symmetry": "Eu (⊥ c)", "relative_intensity": 0, "raman_active": false, "kinetic_energy": "Ba 89%"}, {"frequency_cm-1": 105, "symmetry": "B1g", "relative_intensity": null, "raman_active": true, "kinetic_energy": "Ba 96%"}, {"frequency_cm-1": 121, "symmetry": "B2u", "relative_intensity": null, "raman_active": false, "kinetic_energy": "Ba 92%"}, {"frequency_cm-1": 123, "symmetry": "Eg", "relative_intensity": null, "raman_active": true, "kinetic_energy": "Ba 95%"}, {"frequency_cm-1": 124, "symmetry": "A2u (∥ c)", "relative_intensity": 0, "raman_active": false, "kinetic_energy": "Ba 82%, F 17%"}, {"frequency_cm-1": 145, "symmetry": "B2g", "relative_intensity": null, "raman_active": true, "kinetic_energy": "Ba 96%"}, {"frequency_cm-1": 156, "symmetry": "B2u", "relative_intensity": null, "raman_active": false, "kinetic_energy": "Ba 95%"}, {"frequency_cm-1": 157, "symmetry": "Eu (⊥ c)", "relative_intensity": 36, "raman_active": false, "kinetic_energy": "F 86%", "motion": "stretches Ba–F"}, {"frequency_cm-1": 159, "symmetry": "B1u", "relative_intensity": null, "raman_active": false, "kinetic_energy": "F 98%", "motion": "stretches Ba–F"}, {"frequency_cm-1": 163, "symmetry": "A2u (∥ c)", "relative_intensity": 32, "raman_active": false, "kinetic_energy": "F 82%, Ba 16%", "motion": "stretches Ba–F"}, {"frequency_cm-1": 164, "symmetry": "A1g", "relative_intensity": null, "raman_active": true, "kinetic_energy": "Ba 98%"}, {"frequency_cm-1": 164, "symmetry": "Eg", "relative_intensity": null, "raman_active": true, "kinetic_energy": "F 99%", "motion": "stretches Ba–F"}, {"frequency_cm-1": 169, "symmetry": "A1u", "relative_intensity": null, "raman_active": false, "kinetic_energy": "F 87%", "motion": "stretches Ba–F"}, {"frequency_cm-1": 171, "symmetry": "Eg", "relative_intensity": null, "raman_active": true, "kinetic_energy": "F 97%", "motion": "stretches Ba–F"}, {"frequency_cm-1": 173, "symmetry": "B2g", "relative_intensity": null, "raman_active": true, "kinetic_energy": "F 96%", "motion": "stretches Ba–F"}, {"frequency_cm-1": 175, "symmetry": "A1g", "relative_intensity": null, "raman_active": true, "kinetic_energy": "F 96%", "motion": "stretches Ba–F"}, {"frequency_cm-1": 176, "symmetry": "Eu (⊥ c)", "relative_intensity": 100, "raman_active": false, "kinetic_energy": "F 87%", "motion": "stretches Ba–F"}, {"frequency_cm-1": 179, "symmetry": "A2g", "relative_intensity": null, "raman_active": false, "kinetic_energy": "F 99%", "motion": "stretches Ba–F"}, {"frequency_cm-1": 190, "symmetry": "B1g", "relative_intensity": null, "raman_active": true, "kinetic_energy": "F 97%", "motion": "stretches Ba–F"}, {"frequency_cm-1": 200, "symmetry": "Eu (⊥ c)", "relative_intensity": 89, "raman_active": false, "kinetic_energy": "F 89%", "motion": "stretches Ba–F"}, {"frequency_cm-1": 203, "symmetry": "A2u (∥ c)", "relative_intensity": 53, "raman_active": false, "kinetic_energy": "F 90%", "motion": "stretches Ba–F"}, {"frequency_cm-1": 203, "symmetry": "A1g", "relative_intensity": null, "raman_active": true, "kinetic_energy": "F 90%", "motion": "stretches Ba–F"}, {"frequency_cm-1": 214, "symmetry": "B1u", "relative_intensity": null, "raman_active": false, "kinetic_energy": "F 95%", "motion": "stretches Ba–F"}, {"frequency_cm-1": 217, "symmetry": "B1g", "relative_intensity": null, "raman_active": true, "kinetic_energy": "O 49%, F 43%"}, {"frequency_cm-1": 219, "symmetry": "Eu (⊥ c)", "relative_intensity": 3, "raman_active": false, "kinetic_energy": "F 97%", "motion": "stretches Ba–F"}, {"frequency_cm-1": 224, "symmetry": "Eg", "relative_intensity": null, "raman_active": true, "kinetic_energy": "F 94%", "motion": "stretches Ba–F"}, {"frequency_cm-1": 233, "symmetry": "B2u", "relative_intensity": null, "raman_active": false, "kinetic_energy": "F 96%", "motion": "stretches Ba–F"}, {"frequency_cm-1": 235, "symmetry": "Eg", "relative_intensity": null, "raman_active": true, "kinetic_energy": "F 81%", "motion": "stretches Ba–F"}, {"frequency_cm-1": 239, "symmetry": "A2g", "relative_intensity": null, "raman_active": false, "kinetic_energy": "F 99%", "motion": "stretches Ba–F"}, {"frequency_cm-1": 242, "symmetry": "A2u (∥ c)", "relative_intensity": 55, "raman_active": false, "kinetic_energy": "O 54%, F 42%"}, {"frequency_cm-1": 244, "symmetry": "B1g", "relative_intensity": null, "raman_active": true, "kinetic_energy": "F 97%", "motion": "stretches Ba–F"}, {"frequency_cm-1": 246, "symmetry": "Eu (⊥ c)", "relative_intensity": 59, "raman_active": false, "kinetic_energy": "F 67%, O 29%", "motion": "stretches Ba–F"}, {"frequency_cm-1": 250, "symmetry": "Eg", "relative_intensity": null, "raman_active": true, "kinetic_energy": "F 90%", "motion": "stretches Ba–F"}, {"frequency_cm-1": 297, "symmetry": "B2u", "relative_intensity": null, "raman_active": false, "kinetic_energy": "F 91%", "motion": "stretches Ba–F"}, {"frequency_cm-1": 317, "symmetry": "A2u (∥ c)", "relative_intensity": 4, "raman_active": false, "kinetic_energy": "F 51%, O 41%"}, {"frequency_cm-1": 335, "symmetry": "B1g", "relative_intensity": null, "raman_active": true, "kinetic_energy": "F 58%, O 41%"}, {"frequency_cm-1": 356, "symmetry": "Eu (⊥ c)", "relative_intensity": 34, "raman_active": false, "kinetic_energy": "O 63%, F 37%", "motion": "stretches Ba–O"}, {"frequency_cm-1": 364, "symmetry": "Eg", "relative_intensity": null, "raman_active": true, "kinetic_energy": "O 73%, F 24%", "motion": "stretches Ba–O"}]}, "structure": {"origin_choice": 2, "cell": {"a": 8.701, "c": 6.255}, "sites": [["Ba", "8g", 0.25, 0.0037, 0.0441], ["O", "2a", 0.75, 0.25, 0.75], ["F", "4d", 0.25, 0.25, 0.2851], ["F", "8f", 0.5276, 0.4724, 0.25]], "relaxed_in": "r²SCAN", "starting_structure": "a calculated one from the Materials Project"}, "ground_state": {"method": "r²SCAN", "program": "dft", "energy_above_hull_meV_per_atom": 25, "magnetic_order": "none"}, "notes_on_the_results": {"notes": ["The second strongest line, at 200 cm⁻¹, is 89% as strong as the strongest, so a small error could make them change places.", "The Born charges, as means over directions and each element's atoms, are 2.54 for Ba, −2.31 for O and −1.31 for F.", "The remaining notes are on the crystal's structure and ground state.", "Learned potentials relaxed some other structures of this formula and put them higher, and DFT didn't calculate them, so one may still be lower."]}, "run_times": {"this_property": ["r²SCAN DFPT Γ-point phonons, permittivity and Born charges with their ground state (22 atoms, 24 k-points, further k-points of its own for the field's response): 2.7 min on 4 vCPUs (Intel Xeon Platinum 8375C)."]}}